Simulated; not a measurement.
{"formula": "CaYPd4Al2", "space_group": "P-6m2", "property": "Bader charges", "method": {"name": "r²SCAN, with Bader's analysis of the density", "program": "our DFT code", "known_error": "In our tests on over 100 crystals, our DFT code's and VASP's mean charges of an element differed by 0.01 e in the median, and by about 0.3 e at most, in perchlorates, where our DFT code's match a calculation with all the electrons."}, "notes": ["A Bader charge is not an oxidation state: in a salt it's usually smaller, and in an alloy it also counts how the atoms share the space.", "Our own script averages the atoms' charges, and gives any maximum of the density on a bond between two like atoms of a non-metal or metalloid to those atoms.", "Electrons between the atoms, as in an electride, count as an atom's unless the density has a maximum there."], "structure": {"cell": {"a": 4.332, "c": 9.39}, "sites": [["Ca", "1a", 0, 0, 0], ["Y", "1d", "1/3", "2/3", 0.5], ["Pd", "2g", 0, 0, 0.3296], ["Pd", "2h", "1/3", "2/3", 0.1854], ["Al", "2i", "2/3", "1/3", 0.254]], "relaxed_in": "r²SCAN", "starting_structure": "a calculated one from the Open Quantum Materials Database"}, "values": {"mean_charges_e": {"Ca": 1.4, "Y": 1.78, "Pd": -1.53, "Al": 1.48}, "mean_basin_volumes_Å3": {"Ca": 13.7, "Y": 15.1, "Pd": 25.7, "Al": 10.6}}, "ground_state": {"method": "r²SCAN", "program": "our DFT code", "energy_above_hull_meV_per_atom": 31, "magnetic_order": "none"}, "run_times": {"this_property": ["Our DFT code, r²SCAN single point with Bader charges (8 atoms, 864 k-points): 26 s on 4 vCPUs (AMD EPYC)."]}}